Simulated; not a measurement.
{"material": "amorphous Ge₂₀Sb₁₄Se₆₆", "nominal_atomic_percent": {"Ge": 20.0, "Sb": 14.0, "Se": 66.0}, "how_its_cells_were_made": "A learned potential (a NEP) cooled 6 melts of about 100 atoms (starting temperature 1200 K) at 0.7 K/ps, under 0.3 GPa, and another, PET-MAD, annealed them. VASP, in r²SCAN+rVV10 without spin, then relaxed each glass's atoms and volume at 0 K. The melts were cooled under a load, which was chosen to bring six trial glasses near their measured densities. So fast a quench leaves more disorder than a real glass has, and the composition may really crystallise or unmix.", "cell": "Number 2 of 6. One cell's values scatter about the glass's.", "atoms_in_the_cell": {"Ge": 20, "Sb": 14, "Se": 66}, "structure": {"method": "A learned potential's quench, last relaxed in r²SCAN+rVV10 by our DFT code.", "cubic_cell_side_angstrom": 14.484, "positions_angstrom": {"Ge": [[4.3, 2.46, 5.8], [1.37, 2.45, 11.19], [11.84, 3.47, 4.77], [2.97, 11.81, 9.15], [7.22, 4.22, 0.96], [3.98, 13.39, 6.14], [11.78, 4.9, 7.98], [5.25, 6.48, 8.45], [0.98, 2.88, 0.55], [3.06, 4.39, 8.77], [2.06, 10.49, 1.69], [10.2, 4.22, 11.05], [4.01, 9.03, 10.88], [4.35, 2.68, 13.56], [1.86, 9.32, 5.21], [10.34, 12.92, 6.74], [11.26, 14.28, 4.18], [9.2, 1.38, 10.95], [0.17, 13.43, 10.6], [10.9, 7.9, 10.34]], "Sb": [[6.5, 8.02, 5.1], [11.91, 11.43, 10.85], [8.48, 7.52, 1.62], [5.07, 9.05, 13.99], [8.28, 10.41, 12.3], [13.65, 7.03, 4.58], [6.85, 4.09, 4.47], [9.09, 10.09, 4.33], [0.06, 7.66, 0.77], [2.36, 14.07, 14.41], [7.86, 0.38, 14.18], [12.71, 5.15, 13.93], [13.11, 11.07, 5.1], [9.56, 11.94, 1.15]], "Se": [[7.58, 9.97, 6.43], [10.85, 0.09, 9.81], [11.98, 7.39, 0.54], [1.94, 12.78, 7.24], [0.38, 10.19, 0.08], [6.17, 6.24, 1.81], [10.87, 7.08, 8.06], [6.43, 3.76, 13.22], [2.17, 9.59, 9.5], [12.87, 8.95, 11.07], [7.11, 12.46, 0.37], [11.6, 5.57, 3.74], [13.96, 4.28, 1.68], [1.19, 0.92, 1.86], [5.88, 8.47, 9.54], [12.41, 12.67, 2.93], [10.49, 10.4, 13.67], [2.43, 12.97, 11.12], [6.86, 2.41, 2.43], [8.5, 3.3, 9.68], [3.66, 1.8, 11.43], [10.35, 14.24, 0.24], [3.49, 8.59, 2.15], [7.05, 6.2, 6.98], [0.05, 8.82, 6.65], [2.91, 4.2, 0.14], [11.13, 1.92, 3.11], [9.13, 13.34, 8.74], [5.14, 4.58, 9.85], [0.28, 6.41, 12.99], [9.22, 9.53, 9.99], [10.29, 2.53, 12.73], [6.58, 2.27, 6.35], [7.12, 9.85, 2.54], [7.5, 14.4, 11.6], [7.38, 8.11, 13.24], [4.68, 0.7, 0.35], [2.67, 2.41, 7.53], [10.01, 6.38, 11.99], [9.06, 13.45, 4.77], [3.55, 7.46, 12.59], [12.34, 4.03, 10.08], [9.43, 4.91, 0.92], [12.2, 14.34, 6.37], [0.14, 1.13, 9.65], [4.26, 4.37, 4.44], [5.54, 13.99, 7.84], [13.37, 12.88, 12.5], [13.96, 5.08, 6.9], [12.41, 9.08, 3.54], [4.89, 10.87, 12.14], [11.02, 10.67, 6.8], [3.97, 9.84, 6.25], [13.63, 12.12, 8.93], [3.61, 12.2, 1.24], [10.43, 3.43, 6.7], [1.29, 11.21, 3.86], [1.29, 4.64, 10.31], [5.35, 11.88, 8.86], [3.03, 6.45, 7.59], [14.07, 3.15, 5.59], [8.98, 7.36, 4.36], [3.6, 0.56, 4.52], [14.41, 2.13, 13.02], [2.13, 7.45, 3.76], [4.69, 11.54, 4.82]]}}, "density": {"method": "The volume that VASP's r²SCAN+rVV10 gave after the learned potential's quench.", "known_error": "It was about 4% under the measured density in 32 chalcogenide glasses and films.", "g_per_cm3": 4.57}, "thermal_conductivity": {"method": "Calculated by the harmonic theory of Allen and Feldman, in r²SCAN+rVV10 without spin, by our plane-wave PAW DFT code. That relaxed the cell's atoms again at its volume, to 0.003 eV/Å, and found its force constants by perturbation theory, at 300 eV and Γ. They were interpolated to 4×4×4 wavevectors, with the long-ranged forces of the Born charges. A mode's diffusivity sums its couplings to the others by the heat flux, and we gave that sum's delta function a Gaussian's standard deviation of 0.39 meV, which is four spacings of the lower half of the modes. The modes have Bose–Einstein statistics, and the structure is frozen at every temperature. Anharmonicity, the long free paths of sound waves, any electrons' heat and a film's interfaces are left out.", "known_error": "It usually reads low, and it failed its check on changes. For about 35 chalcogenide glasses and films at room temperature, it gave a median of about 0.75 of the measured value, and 0.6 to 1.15 for eight in ten. Most bulk selenides read about 0.7, as did Ge₂Sb₂Te₅, the best-measured film, while one laboratory's films and two Te-rich glasses mostly read high. It followed the changes among bulk Ge–Ga–Se glasses, but among like tellurides it did worse than assuming none. Other temperatures are unchecked, and many such glasses soften or crystallise below 600 K.", "at_300_k_w_per_m_k": 0.15, "along_x_y_and_z_at_300_k_w_per_m_k": [0.119, 0.19, 0.142], "by_temperature_w_per_m_k": {"100 K": 0.135, "150 K": 0.144, "200 K": 0.147, "250 K": 0.149, "300 K": 0.15, "400 K": 0.151, "500 K": 0.152, "600 K": 0.152}}, "dielectric_response": {"method": "Perturbation theory in r²SCAN+rVV10 by our DFT code, on one shifted k-point, with the ions' part from the harmonic modes at Γ. One soft mode can dominate that part in a cell.", "known_error": "These weren't checked against measurements, and defect levels in a quenched cell's gap can inflate them. In 99 chalcogenide cells the electronic constant was a median 6% above that of a method in VASP, and the static one 9%.", "electronic_dielectric_constant": 7.37, "static_dielectric_constant": 11.9, "mean_born_charges_e": {"Ge": 2.52, "Sb": 2.85, "Se": -1.37}}, "run_times": ["r²SCAN+rVV10 relaxation, perturbation theory with a field and Allen–Feldman sums in our DFT code (100 atoms): 1,031 s on 16 vCPUs (AMD EPYC)."]}